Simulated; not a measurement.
{"material": "amorphous Ga₀.₆Hf₀.₄O₁.₀₃N₀.₄₄ on SiGe₃", "family": "amorphous insulators on silicon, germanium and other cubic channels", "design": {"channel": "SiGe3", "host": "Ga", "guest": "Hf", "share": 0.4, "nitrogen": 0.3}, "what": "one periodic stack of amorphous Ga₀.₆Hf₀.₄O₁.₀₃N₀.₄₄ and SiGe₃(001), with two interfaces", "formula": "Ga33Hf22Ge64N29O66Si24", "method": "A stack is periodic, with two abrupt interfaces on SiGe₃(001), and has no native oxide, interlayer, hydrogen or fixed charge. The insulator has just enough extra anions to take the electrons of the faces' cut bonds. The channel is an unstrained, ordered cell of eight atoms, and not a random alloy. The insulator was melted and quenched between the faces by the learned potential PET-MAD, with every mass set to 25 u, under restraints that keep the channel whole, its back bonds free of anions, the anions apart and the film unpolarised. Then r²SCAN relaxed it for up to about eight steps at one k-point, with the channel's inner planes held, and lined up the two sides by the potentials at their atoms. The insulator's edges are medians over 6 cells of the glass alone, which PET-MAD quenched and r²SCAN relaxed. They are from PBE0 with 1/ε∞ of exact exchange, in one snapshot of PET-MAD's zero-point and 300 K vibrations. The channel's edges are HSE06's at r²SCAN's lattice, with the valence edge raised as spin–orbit coupling raises r²SCAN's. The code is our DFT code, but for the channel's lattice and spin–orbit shift and the glass's ε∞, which are VASP's.", "check_against_measurements": {"summary": "This method failed its check, against internal photoemission from one group on 12 channels and photoemission from seven groups on silicon. Between channels, a change in the insulator's conduction edge over the channel's valence edge was 0.68 eV off (root mean square), where 0.5 was allowed and predicting no change gives 0.70. A change of insulator was 0.69 eV off for electrons, against 0.64, and 0.87 for holes, against 0.92. Without silica, both were about twice as far off as predicting no change. Against internal photoemission, the conduction edges of insulators other than silica lay 0.5 eV too low on silicon, on average, and 0.5 eV too high on germanium. Barriers for holes were 0.7 eV too high on average, and Al₂O₃'s and HfO₂'s on silicon 0.9 to 2.3 eV too high. Nine of the alloy channels weren't compared, SiGe among them. The channel's gap, which the barrier for electrons subtracts, is unchecked, as are the density, the permittivity and the bonds.", "properties": {}}, "caveats": ["The potential feels no long-range field, and it sets where the ions near the interface end up, and so the interface's dipole. Melting eight pairs again in r²SCAN moved their mean barriers by up to 0.7 eV, and the standard errors leave that out.", "A stack has a gap if r²SCAN gives it over 0.3 eV at its one k-point. The others are averaged in, and the mean is unsound if they are the majority.", "By our own rule, a cell is partly crystallised if its cations' strongest Bragg peak is over half a perfect crystal's. Glassy ones have 0.15 to 0.4 of it, and some lie between.", "The hybrid's gaps of these glasses can miss those of real films by about 2 eV either way. Silica's is 9.9 eV against a measured 8.9 (Afanas'ev and Stesmans, 2000)."], "this_stack": {"electron_barrier_ev": 0.937, "hole_barrier_ev": 2.38, "r2scan_gap_at_one_k_point_ev": 0.805}, "mean_of_all_stacks": {"electron_barrier_ev": 0.94, "hole_barrier_ev": 2.383, "percent_with_a_gap": 70.0}, "partly_crystallised": false, "strongest_bragg_peak_of_the_cations": 0.174, "mean_atom_of_the_channel_faces": {"bonds_to_insulator_anions": 2.0, "bonds_to_insulator_cations": 0.0, "bonds_along_the_face": 0.0, "share_with_under_four_bonds": 0.062}, "largest_force_left_ev_angstrom": 0.133, "quench_ps": 13.8, "structure_from_learned_potential": {"lattice_angstrom": [[11.229, 0.0, 0.0], [0.0, 11.229, 0.0], [0.0, 0.0, 32.092]], "sites_fractional": [["Ge", 0.0419, 0.011, 0.4468], ["Ge", 0.2332, 0.2285, 0.4393], ["Ge", 0.9924, 0.4661, 0.4307], ["Ge", 0.2867, 0.7614, 0.4381], ["Ge", 0.5076, 0.9833, 0.4368], ["Ge", 0.7597, 0.2791, 0.4339], ["Ge", 0.5292, 0.5183, 0.4371], ["Ge", 0.7393, 0.7328, 0.428], ["Ge", 0.3779, 0.1198, 0.3959], ["Ge", 0.38, 0.6171, 0.3926], ["Ge", 0.8771, 0.1121, 0.4015], ["Ge", 0.8838, 0.6169, 0.3904], ["Si", 0.1314, 0.3591, 0.3899], ["Si", 0.1399, 0.8785, 0.3968], ["Si", 0.6294, 0.3837, 0.3888], ["Si", 0.6302, 0.8748, 0.3883], ["Si", 0.2536, 0.9997, 0.351], ["Si", 0.2484, 0.4958, 0.3508], ["Si", 0.754, 0.0026, 0.351], ["Si", 0.7527, 0.503, 0.3475], ["Ge", 0.9944, 0.241, 0.3512], ["Ge", 0.0087, 0.756, 0.3522], ["Ge", 0.4995, 0.251, 0.3514], ["Ge", 0.5001, 0.7493, 0.3489], ["Ge", 0.1264, 0.1236, 0.3062], ["Ge", 0.3736, 0.3764, 0.3062], ["Ge", 0.1264, 0.6236, 0.3062], ["Ge", 0.3736, 0.8764, 0.3062], ["Ge", 0.6264, 0.1236, 0.3062], ["Ge", 0.8736, 0.3764, 0.3062], ["Ge", 0.6264, 0.6236, 0.3062], ["Ge", 0.8736, 0.8764, 0.3062], ["Ge", 0.0014, 0.9986, 0.2615], ["Ge", 0.2486, 0.2514, 0.2615], ["Ge", 0.0014, 0.4986, 0.2615], ["Ge", 0.2486, 0.7514, 0.2615], ["Ge", 0.5014, 0.9986, 0.2615], ["Ge", 0.7486, 0.2514, 0.2615], ["Ge", 0.5014, 0.4986, 0.2615], ["Ge", 0.7486, 0.7514, 0.2615], ["Ge", 0.3736, 0.1236, 0.2177], ["Ge", 0.3736, 0.6236, 0.2177], ["Ge", 0.8736, 0.1236, 0.2177], ["Ge", 0.8736, 0.6236, 0.2177], ["Si", 0.1264, 0.3764, 0.2177], ["Si", 0.1264, 0.8764, 0.2177], ["Si", 0.6264, 0.3764, 0.2177], ["Si", 0.6264, 0.8764, 0.2177], ["Si", 0.2486, 0.9986, 0.175], ["Si", 0.2486, 0.4986, 0.175], ["Si", 0.7486, 0.9986, 0.175], ["Si", 0.7486, 0.4986, 0.175], ["Ge", 0.0014, 0.2514, 0.1749], ["Ge", 0.0014, 0.7514, 0.1749], ["Ge", 0.5014, 0.2514, 0.1749], ["Ge", 0.5014, 0.7514, 0.1749], ["Ge", 0.1264, 0.1236, 0.1312], ["Ge", 0.3736, 0.3764, 0.1312], ["Ge", 0.1264, 0.6236, 0.1312], ["Ge", 0.3736, 0.8764, 0.1312], ["Ge", 0.6264, 0.1236, 0.1312], ["Ge", 0.8736, 0.3764, 0.1312], ["Ge", 0.6264, 0.6236, 0.1312], ["Ge", 0.8736, 0.8764, 0.1312], ["Ge", 0.0025, 0.0033, 0.0833], ["Ge", 0.2548, 0.2435, 0.0868], ["Ge", 0.0034, 0.5026, 0.0847], ["Ge", 0.2499, 0.7488, 0.0848], ["Ge", 0.5021, 0.0017, 0.0848], ["Ge", 0.7462, 0.2521, 0.0837], ["Ge", 0.5067, 0.4995, 0.084], ["Ge", 0.7593, 0.7419, 0.0874], ["Ge", 0.3729, 0.1219, 0.0383], ["Ge", 0.3756, 0.6201, 0.0392], ["Ge", 0.8663, 0.1233, 0.0375], ["Ge", 0.8653, 0.613, 0.0379], ["Si", 0.1403, 0.376, 0.046], ["Si", 0.1364, 0.8796, 0.04], ["Si", 0.6363, 0.3864, 0.0371], ["Si", 0.6426, 0.875, 0.0472], ["Si", 0.2873, 0.9628, 0.9942], ["Si", 0.2747, 0.4667, 0.9974], ["Si", 0.7619, 0.9679, 0.996], ["Si", 0.7802, 0.4499, 0.98], ["Ge", 0.9976, 0.2728, 0.0034], ["Ge", 0.9859, 0.7715, 0.0011], ["Ge", 0.4873, 0.2716, 0.9962], ["Ge", 0.4995, 0.7765, 0.0058], ["O", 0.8136, 0.4015, 0.7828], ["O", 0.7568, 0.3997, 0.87], ["O", 0.3574, 0.265, 0.8173], ["N", 0.0687, 0.6587, 0.6346], ["Ga", 0.6611, 0.9055, 0.6069], ["Ga", 0.3278, 0.5951, 0.849], ["Ga", 0.7086, 0.168, 0.6468], ["O", 0.0286, 0.573, 0.7909], ["O", 0.9401, 0.6539, 0.542], ["Hf", 0.0144, 0.1536, 0.9029], ["O", 0.9258, 0.8373, 0.7952], ["Ga", 0.4927, 0.3322, 0.788], ["O", 0.1934, 0.931, 0.8356], ["Ga", 0.1125, 0.2051, 0.7523], ["N", 0.5846, 0.4873, 0.7856], ["Hf", 0.4359, 0.4571, 0.6004], ["O", 0.6056, 0.9084, 0.7236], ["N", 0.3181, 0.567, 0.7913], ["O", 0.0591, 0.5016, 0.4783], ["Hf", 0.2153, 0.8738, 0.8937], ["O", 0.7052, 0.6962, 0.7424], ["O", 0.998, 0.4967, 0.8924], ["Ga", 0.4045, 0.7614, 0.6117], ["Hf", 0.0837, 0.9346, 0.7819], ["O", 0.016, 0.9205, 0.4908], ["O", 0.432, 0.7457, 0.55], ["O", 0.0491, 0.9762, 0.9005], ["Hf", 0.1936, 0.0442, 0.6808], ["N", 0.3726, 0.3754, 0.9724], ["O", 0.2708, 0.6832, 0.4852], ["N", 0.7853, 0.016, 0.6278], ["O", 0.8023, 0.789, 0.4731], ["O", 0.3304, 0.4929, 0.5502], ["O", 0.8755, 0.8856, 0.9799], ["N", 0.613, 0.5007, 0.5869], ["Ga", 0.9167, 0.0098, 0.5868], ["O", 0.6824, 0.328, 0.7164], ["O", 0.498, 0.4989, 0.4925], ["N", 0.8347, 0.1582, 0.8966], ["Hf", 0.3912, 0.316, 0.9097], ["O", 0.1743, 0.8177, 0.7545], ["Ga", 0.9409, 0.2837, 0.6737], ["Hf", 0.38, 0.2485, 0.6793], ["Ga", 0.4811, 0.6236, 0.7842], ["N", 0.0469, 0.7465, 0.9483], ["O", 0.8106, 0.9876, 0.5368], ["Ga", 0.661, 0.0561, 0.532], ["O", 0.6263, 0.6394, 0.4478], ["Hf", 0.7743, 0.2268, 0.7542], ["Ga", 0.1154, 0.8216, 0.6231], ["O", 0.471, 0.6887, 0.8391], ["Ga", 0.4458, 0.9254, 0.745], ["N", 0.0126, 0.1467, 0.5692], ["O", 0.0613, 0.9346, 0.6613], ["O", 0.5287, 0.3558, 0.8769], ["Ga", 0.4835, 0.8571, 0.8376], ["Ga", 0.3415, 0.338, 0.5257], ["Ga", 0.8406, 0.5243, 0.8956], ["O", 0.2541, 0.9961, 0.9448], ["Ga", 0.907, 0.0031, 0.6768], ["Hf", 0.5729, 0.7367, 0.7001], ["O", 0.1928, 0.5302, 0.9628], ["N", 0.9903, 0.8572, 0.5825], ["O", 0.3427, 0.1511, 0.8911], ["O", 0.6757, 0.9929, 0.955], ["O", 0.6074, 0.0786, 0.8757], ["Ga", 0.959, 0.8381, 0.9108], ["O", 0.276, 0.8551, 0.6218], ["O", 0.3933, 0.8735, 0.459], ["Hf", 0.3166, 0.0795, 0.8319], ["Ga", 0.2089, 0.3404, 0.834], ["N", 0.6452, 0.8711, 0.8199], ["N", 0.0534, 0.4073, 0.6571], ["O", 0.9166, 0.4032, 0.9871], ["O", 0.8839, 0.5169, 0.7153], ["N", 0.3904, 0.9233, 0.8798], ["Hf", 0.6383, 0.3601, 0.5322], ["O", 0.1756, 0.1047, 0.793], ["O", 0.8066, 0.866, 0.8925], ["O", 0.7815, 0.562, 0.947], ["O", 0.4059, 0.3471, 0.7363], ["N", 0.5569, 0.0109, 0.4891], ["O", 0.0378, 0.7445, 0.8679], ["O", 0.8785, 0.3716, 0.4519], ["Hf", 0.1998, 0.5315, 0.6526], ["Hf", 0.1142, 0.6049, 0.9155], ["Ga", 0.6669, 0.6575, 0.6059], ["O", 0.8576, 0.886, 0.7106], ["Hf", 0.6704, 0.2644, 0.9027], ["O", 0.6164, 0.2221, 0.7935], ["N", 0.5419, 0.9942, 0.5735], ["Ga", 0.3873, 0.6135, 0.5162], ["O", 0.2756, 0.4479, 0.8738], ["Hf", 0.7608, 0.8733, 0.7588], ["O", 0.6599, 0.2896, 0.4768], ["Hf", 0.7022, 0.5016, 0.7294], ["N", 0.4761, 0.2956, 0.5593], ["O", 0.0868, 0.4048, 0.5728], ["N", 0.8253, 0.4028, 0.5472], ["N", 0.5172, 0.204, 0.9435], ["N", 0.8157, 0.2939, 0.6289], ["Ga", 0.9564, 0.6836, 0.8219], ["O", 0.1482, 0.3606, 0.7791], ["O", 0.3068, 0.0274, 0.543], ["O", 0.9624, 0.2857, 0.7387], ["N", 0.4313, 0.7459, 0.7416], ["O", 0.5894, 0.5609, 0.688], ["Ga", 0.8717, 0.2483, 0.5703], ["O", 0.345, 0.9959, 0.7084], ["Ga", 0.9268, 0.7024, 0.5992], ["O", 0.8189, 0.1471, 0.6967], ["O", 0.5346, 0.1884, 0.6452], ["N", 0.4231, 0.8992, 0.9799], ["Ga", 0.2734, 0.4474, 0.7509], ["O", 0.1126, 0.2388, 0.8618], ["Hf", 0.9845, 0.4855, 0.5334], ["O", 0.0547, 0.0476, 0.7324], ["N", 0.802, 0.6256, 0.846], ["N", 0.4527, 0.0005, 0.7981], ["Ga", 0.1476, 0.1184, 0.5306], ["O", 0.7103, 0.2013, 0.554], ["O", 0.316, 0.3262, 0.471], ["Ga", 0.7169, 0.4839, 0.8232], ["O", 0.0595, 0.2135, 0.9572], ["O", 0.7419, 0.7811, 0.5746], ["Ga", 0.9547, 0.5508, 0.664], ["N", 0.2233, 0.5611, 0.712], ["O", 0.2567, 0.694, 0.8879], ["Ga", 0.9692, 0.449, 0.7623], ["N", 0.314, 0.3735, 0.6399], ["O", 0.7186, 0.3425, 0.9535], ["O", 0.2236, 0.2104, 0.7098], ["Ga", 0.6161, 0.0564, 0.8142], ["N", 0.822, 0.5942, 0.6281], ["N", 0.1383, 0.1276, 0.4711], ["Hf", 0.8914, 0.8307, 0.5229], ["Hf", 0.1416, 0.2716, 0.6144], ["Ga", 0.7342, 0.7735, 0.852], ["O", 0.043, 0.1628, 0.6551], ["Hf", 0.452, 0.03, 0.9279], ["Ga", 0.2669, 0.6872, 0.747], ["N", 0.5655, 0.7773, 0.6341], ["O", 0.7586, 0.0547, 0.7782], ["Hf", 0.4338, 0.9173, 0.5255], ["N", 0.2857, 0.1363, 0.6342], ["Hf", 0.4127, 0.1358, 0.5882], ["Ga", 0.7497, 0.0198, 0.9032], ["O", 0.244, 0.2357, 0.5574], ["O", 0.3572, 0.6069, 0.6241], ["Ga", 0.7722, 0.4449, 0.6055]]}, "structure_after_r2scan": {"lattice_angstrom": [[11.229, 0.0, 0.0], [0.0, 11.229, 0.0], [0.0, 0.0, 32.092]], "sites_fractional": [["Ge", 0.0317, 0.0146, 0.4444], ["Ge", 0.2244, 0.232, 0.4383], ["Ge", 0.9868, 0.4699, 0.433], ["Ge", 0.2801, 0.763, 0.4376], ["Ge", 0.5011, 0.981, 0.4373], ["Ge", 0.7584, 0.2852, 0.4372], ["Ge", 0.5254, 0.5216, 0.4386], ["Ge", 0.7319, 0.732, 0.4289], ["Ge", 0.374, 0.1204, 0.3973], ["Ge", 0.3751, 0.6173, 0.3934], ["Ge", 0.8685, 0.1161, 0.402], ["Ge", 0.8778, 0.6174, 0.3917], ["Si", 0.124, 0.3638, 0.3906], ["Si", 0.135, 0.88, 0.3969], ["Si", 0.6293, 0.3856, 0.3909], ["Si", 0.6256, 0.8745, 0.3892], ["Si", 0.2529, 0.9996, 0.3509], ["Si", 0.2463, 0.4952, 0.3504], ["Si", 0.7506, 0.0011, 0.3509], ["Si", 0.7512, 0.5021, 0.3476], ["Ge", 0.9917, 0.2416, 0.3512], ["Ge", 0.0057, 0.7544, 0.3521], ["Ge", 0.4993, 0.2514, 0.352], ["Ge", 0.4985, 0.7474, 0.3489], ["Ge", 0.1264, 0.1236, 0.3062], ["Ge", 0.3736, 0.3764, 0.3062], ["Ge", 0.1264, 0.6236, 0.3062], ["Ge", 0.3736, 0.8764, 0.3062], ["Ge", 0.6264, 0.1236, 0.3062], ["Ge", 0.8736, 0.3764, 0.3062], ["Ge", 0.6264, 0.6236, 0.3062], ["Ge", 0.8736, 0.8764, 0.3062], ["Ge", 0.0014, 0.9986, 0.2615], ["Ge", 0.2486, 0.2514, 0.2615], ["Ge", 0.0014, 0.4986, 0.2615], ["Ge", 0.2486, 0.7514, 0.2615], ["Ge", 0.5014, 0.9986, 0.2615], ["Ge", 0.7486, 0.2514, 0.2615], ["Ge", 0.5014, 0.4986, 0.2615], ["Ge", 0.7486, 0.7514, 0.2615], ["Ge", 0.3736, 0.1236, 0.2177], ["Ge", 0.3736, 0.6236, 0.2177], ["Ge", 0.8736, 0.1236, 0.2177], ["Ge", 0.8736, 0.6236, 0.2177], ["Si", 0.1264, 0.3764, 0.2177], ["Si", 0.1264, 0.8764, 0.2177], ["Si", 0.6264, 0.3764, 0.2177], ["Si", 0.6264, 0.8764, 0.2177], ["Si", 0.2486, 0.9986, 0.175], ["Si", 0.2486, 0.4986, 0.175], ["Si", 0.7486, 0.9986, 0.175], ["Si", 0.7486, 0.4986, 0.175], ["Ge", 0.0014, 0.2514, 0.1749], ["Ge", 0.0014, 0.7514, 0.1749], ["Ge", 0.5014, 0.2514, 0.1749], ["Ge", 0.5014, 0.7514, 0.1749], ["Ge", 0.1264, 0.1236, 0.1312], ["Ge", 0.3736, 0.3764, 0.1312], ["Ge", 0.1264, 0.6236, 0.1312], ["Ge", 0.3736, 0.8764, 0.1312], ["Ge", 0.6264, 0.1236, 0.1312], ["Ge", 0.8736, 0.3764, 0.1312], ["Ge", 0.6264, 0.6236, 0.1312], ["Ge", 0.8736, 0.8764, 0.1312], ["Ge", 0.9997, 0.0042, 0.0851], ["Ge", 0.2492, 0.2472, 0.0873], ["Ge", 0.9981, 0.5057, 0.0853], ["Ge", 0.2476, 0.7505, 0.0861], ["Ge", 0.4961, 0.0042, 0.0854], ["Ge", 0.7424, 0.2529, 0.0842], ["Ge", 0.5029, 0.5013, 0.0844], ["Ge", 0.757, 0.744, 0.088], ["Ge", 0.3621, 0.1211, 0.039], ["Ge", 0.367, 0.6189, 0.0396], ["Ge", 0.8643, 0.122, 0.0393], ["Ge", 0.8552, 0.6103, 0.0378], ["Si", 0.1304, 0.3766, 0.0464], ["Si", 0.1283, 0.8781, 0.0425], ["Si", 0.6234, 0.3805, 0.0374], ["Si", 0.6381, 0.8769, 0.0487], ["Si", 0.2719, 0.9627, 0.9964], ["Si", 0.2594, 0.4691, 0.9981], ["Si", 0.7586, 0.9699, 0.9988], ["Si", 0.7596, 0.437, 0.9822], ["Ge", 0.9868, 0.2727, 0.004], ["Ge", 0.9804, 0.7675, 0.0045], ["Ge", 0.4692, 0.2711, 0.9967], ["Ge", 0.4822, 0.7879, 0.0109], ["O", 0.788, 0.3962, 0.7854], ["O", 0.7296, 0.3966, 0.8722], ["O", 0.3303, 0.2611, 0.8188], ["N", 0.0364, 0.6566, 0.6363], ["Ga", 0.6406, 0.9005, 0.6104], ["Ga", 0.2975, 0.5917, 0.8494], ["Ga", 0.6844, 0.1626, 0.6491], ["O", 0.0001, 0.5651, 0.7957], ["O", 0.9169, 0.6529, 0.5433], ["Hf", 0.9867, 0.1505, 0.9016], ["O", 0.8955, 0.8334, 0.7984], ["Ga", 0.4659, 0.3278, 0.7888], ["O", 0.153, 0.9356, 0.8392], ["Ga", 0.0845, 0.199, 0.751], ["N", 0.5576, 0.4825, 0.7876], ["Hf", 0.4041, 0.4554, 0.6006], ["O", 0.5758, 0.9045, 0.7272], ["N", 0.2903, 0.5591, 0.7922], ["O", 0.0476, 0.5142, 0.4807], ["Hf", 0.1815, 0.8704, 0.8963], ["O", 0.6756, 0.6922, 0.7463], ["O", 0.97, 0.4916, 0.8972], ["Ga", 0.3762, 0.7601, 0.6132], ["Hf", 0.0522, 0.9318, 0.7832], ["O", 0.0081, 0.9334, 0.4914], ["O", 0.4126, 0.74, 0.5526], ["O", 0.0175, 0.974, 0.9061], ["Hf", 0.1716, 0.0378, 0.6789], ["N", 0.3563, 0.3778, 0.9734], ["O", 0.2611, 0.6865, 0.485], ["N", 0.7643, 0.0121, 0.6312], ["O", 0.7985, 0.79, 0.4733], ["O", 0.3059, 0.4909, 0.5489], ["O", 0.8669, 0.8811, 0.9821], ["N", 0.5811, 0.4968, 0.5906], ["Ga", 0.8914, 0.0075, 0.589], ["O", 0.6542, 0.3259, 0.7193], ["O", 0.4898, 0.4976, 0.4942], ["N", 0.8085, 0.1523, 0.8919], ["Hf", 0.3673, 0.3155, 0.9103], ["O", 0.1453, 0.8103, 0.7603], ["Ga", 0.9153, 0.2805, 0.6743], ["Hf", 0.3535, 0.2457, 0.6786], ["Ga", 0.4531, 0.6174, 0.7858], ["N", 0.037, 0.7473, 0.9508], ["O", 0.794, 0.9796, 0.5384], ["Ga", 0.646, 0.0512, 0.5334], ["O", 0.6186, 0.6434, 0.4517], ["Hf", 0.7469, 0.2238, 0.7561], ["Ga", 0.0865, 0.8162, 0.6245], ["O", 0.4405, 0.6844, 0.8403], ["Ga", 0.4146, 0.9208, 0.7473], ["N", 0.9765, 0.1513, 0.5701], ["O", 0.0343, 0.9294, 0.6633], ["O", 0.5046, 0.353, 0.878], ["Ga", 0.4522, 0.8531, 0.8392], ["Ga", 0.3133, 0.3315, 0.5269], ["Ga", 0.8124, 0.5204, 0.8981], ["O", 0.231, 0.9921, 0.9478], ["Ga", 0.8842, 0.9995, 0.6814], ["Hf", 0.5434, 0.7343, 0.7032], ["O", 0.1751, 0.533, 0.9643], ["N", 0.9664, 0.8562, 0.5841], ["O", 0.3163, 0.1498, 0.8924], ["O", 0.6746, 0.004, 0.9592], ["O", 0.5769, 0.0691, 0.8796], ["Ga", 0.9294, 0.8346, 0.9176], ["O", 0.2475, 0.8535, 0.6255], ["O", 0.387, 0.8723, 0.459], ["Hf", 0.2827, 0.0764, 0.8332], ["Ga", 0.183, 0.3378, 0.8337], ["N", 0.6161, 0.8686, 0.8234], ["N", 0.0252, 0.4052, 0.6582], ["O", 0.8983, 0.4009, 0.9918], ["O", 0.8578, 0.5152, 0.7181], ["N", 0.3563, 0.9197, 0.8808], ["Hf", 0.61, 0.3599, 0.5326], ["O", 0.1498, 0.0978, 0.7909], ["O", 0.7765, 0.8572, 0.8974], ["O", 0.7528, 0.5506, 0.95], ["O", 0.3788, 0.3423, 0.7371], ["N", 0.5492, 0.0056, 0.4898], ["O", 0.004, 0.7398, 0.8724], ["O", 0.876, 0.3763, 0.459], ["Hf", 0.1691, 0.5307, 0.6537], ["Hf", 0.0895, 0.601, 0.917], ["Ga", 0.6345, 0.6519, 0.6105], ["O", 0.8273, 0.8796, 0.7129], ["Hf", 0.6476, 0.2586, 0.9035], ["O", 0.5878, 0.2167, 0.7955], ["N", 0.5305, 0.9869, 0.5754], ["Ga", 0.3715, 0.6098, 0.5164], ["O", 0.2466, 0.444, 0.8747], ["Hf", 0.7322, 0.8693, 0.7614], ["O", 0.6512, 0.2908, 0.4782], ["Hf", 0.6756, 0.4993, 0.7314], ["N", 0.4474, 0.291, 0.5607], ["O", 0.0515, 0.4036, 0.5723], ["N", 0.7921, 0.4052, 0.5501], ["N", 0.4932, 0.2025, 0.9441], ["N", 0.7876, 0.2911, 0.6314], ["Ga", 0.9282, 0.6801, 0.8251], ["O", 0.1214, 0.3551, 0.779], ["O", 0.3111, 0.0245, 0.5444], ["O", 0.9355, 0.283, 0.7392], ["N", 0.4015, 0.7407, 0.7445], ["O", 0.5607, 0.5594, 0.6912], ["Ga", 0.8378, 0.2507, 0.5726], ["O", 0.3131, 0.9825, 0.7094], ["Ga", 0.8878, 0.7034, 0.5997], ["O", 0.7913, 0.1431, 0.6994], ["O", 0.5117, 0.1836, 0.6482], ["N", 0.4087, 0.9027, 0.9815], ["Ga", 0.2465, 0.4413, 0.7508], ["O", 0.0929, 0.2273, 0.8604], ["Hf", 0.9528, 0.4839, 0.5319], ["O", 0.0193, 0.0423, 0.7327], ["N", 0.7732, 0.6214, 0.8486], ["N", 0.4217, 0.9968, 0.8002], ["Ga", 0.0902, 0.1452, 0.5263], ["O", 0.6821, 0.1984, 0.5558], ["O", 0.3005, 0.3301, 0.4717], ["Ga", 0.6899, 0.4796, 0.8251], ["O", 0.0314, 0.2174, 0.9548], ["O", 0.7216, 0.7727, 0.5819], ["Ga", 0.9257, 0.5489, 0.6656], ["N", 0.1926, 0.5577, 0.7135], ["O", 0.227, 0.6916, 0.8876], ["Ga", 0.9428, 0.4452, 0.7641], ["N", 0.2827, 0.3727, 0.6406], ["O", 0.7101, 0.3241, 0.9546], ["O", 0.1996, 0.2021, 0.7098], ["Ga", 0.5869, 0.0506, 0.816], ["N", 0.7912, 0.5893, 0.6315], ["N", 0.1177, 0.1383, 0.4691], ["Hf", 0.8897, 0.835, 0.5217], ["Hf", 0.1149, 0.2709, 0.6143], ["Ga", 0.7072, 0.7706, 0.8546], ["O", 0.0192, 0.1611, 0.6548], ["Hf", 0.4238, 0.0319, 0.9267], ["Ga", 0.2375, 0.6816, 0.7491], ["N", 0.5358, 0.7749, 0.6376], ["O", 0.7304, 0.0503, 0.7805], ["Hf", 0.4257, 0.91, 0.5259], ["N", 0.2639, 0.1343, 0.6337], ["Hf", 0.3956, 0.1246, 0.5879], ["Ga", 0.7261, 0.0149, 0.9039], ["O", 0.2057, 0.2332, 0.5554], ["O", 0.3261, 0.6052, 0.6247], ["Ga", 0.7409, 0.4423, 0.608]]}, "definitions": "The barrier for holes is the channel's valence edge less the insulator's, and that for electrons is the insulator's conduction edge less the channel's. By our own rule, the glass's valence edge passes over one filled level for every 20 anions, which in oxides usually puts it 0.2 to 0.7 eV under the highest, and with nitrogen can put it further. Its conduction edge passes over up to as many empty levels that are spread over fewer than ten atoms.", "run_times": ["r²SCAN and HSE06 on the channel's crystal in our DFT code (8 atoms): 227 s on 16 vCPUs (AMD EPYC).", "melt, quench and vibrations of the glass with PET-MAD, 6 runs (119 atoms): 1,330 to 1,937 s each on 4 vCPUs (AMD EPYC, Intel Xeon).", "r²SCAN relaxation of the glass in our DFT code, 6 runs (119 atoms): 323 to 1,341 s each on 16 vCPUs (Intel Xeon).", "levels of the glass in our DFT code, once with HSE06 and twice with dielectric-dependent PBE0, 6 runs (119 atoms): 588 to 1,391 s each on 16 vCPUs (AMD EPYC, Intel Xeon).", "melt and quench of the insulator on the channel with PET-MAD, 10 runs (238 atoms): 553 to 1,222 s each on 16 vCPUs (AMD EPYC, Intel Xeon).", "r²SCAN relaxation of the stack in our DFT code, 10 runs (238 atoms): 267 to 1,088 s each on 16 vCPUs (AMD EPYC, Intel Xeon)."]}